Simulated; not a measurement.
{"formula": "CdCO3", "space_group": "R-3c", "property": "lattice thermal conductivity", "of": {"temperature_K": 600}, "method": {"name": "the phonons' Boltzmann equation with three-phonon, four-phonon and isotope scattering, and wave-like tunnelling between branches, on forces from r²SCAN", "program": "The DFT code, phono3py 4.13 and FourPhonon 1.3, with our own scripts for the force constants", "known_error": "In our test of r²SCAN near 300 K on 7 crystals with such strongly damped phonons, it was typically a factor of 1.4 from the measured value, and mostly too low."}, "notes": ["The conductivity is a mean over directions, for the perfect lattice as it is at 0 K, whether or not that survives to this temperature.", "The force constants were fitted to the forces in 96 randomly displaced supercells, with Born charges found by perturbation theory with r²SCAN.", "The strongest bonds set the cubic forces' share, which says little of a loosely held atom.", "The carriers' medians are weighted by the heat that each mode carries, and that of the free path needn't be the product of the other two. These medians follow whichever modes still carry the heat, so more scattering can raise them.", "Branches are counted from the lowest at each wavevector.", "The phonons' mesh has 1,089 wavevectors, and a listed mode's share of the heat is that of all its equivalent wavevectors together. The modes nearest Γ also stand for the longer waves that the mesh misses, so their shares, and those of the lowest frequencies, depend on the mesh. The four-phonon rates are sampled at random, so the lifetime and share of a mode that is scattered mostly that way can be far off.", "Tunnelling between branches is in the conductivity, and is left out of the shares of the heat and of the medians.", "Wavevectors q are in the reciprocal axes of the conventional cell.", "The remaining notes are on the crystal's structure and ground state.", "The gap in r²SCAN is typically 20 to 30% too narrow, by our tests."], "caution": "Some of these results are doubtful; see the notes after them.", "values": {"conductivity_W_per_m_K": 2.2, "conductivity_by_axis_W_per_m_K": {"a": 2.3, "b": 2.3, "c": 2.0}, "isotopically_pure_conductivity_W_per_m_K": 2.2, "conductivity_in_100_nm_grains_W_per_m_K": 1.9, "conductivity_by_axis_within_one_100_nm_grain_W_per_m_K": {"a": 2.0, "b": 2.0, "c": 1.7}, "frequency_below_which_heat_is_carried_in_100_nm_grains_cm-1": {"50%": 72, "90%": 192}, "percent_of_heat_by_the_lowest_three_branches_in_100_nm_grains": 68, "lattice_thermal_diffusivity_mm2_per_s": 0.72, "isochoric_heat_capacity_MJ_per_m3_K": 3.0, "heat_carriers": {"median_free_path_nm": 7.1, "median_speed_km_per_s": 2.4, "median_lifetime_ps": 2.8, "percent_of_heat_capacity_that_carries_half_the_heat": 1.4}, "frequency_below_which_heat_is_carried_cm-1": {"50%": 63, "90%": 176}, "percent_of_heat_by_frequency_cm-1": {"0 to 50": 35, "50 to 100": 40, "100 to 150": 13, "150 to 200": 4, "200 to 250": 1, "250 to 300": 2, "300 to 350": 2, "over 350": 3}, "percent_of_heat_by_branch": {"1": 22, "2": 26, "3": 25, "4": 6, "5": 3, "6": 2, "7 to 30": 17}, "modes_that_carry_the_most_heat": [{"branch": 3, "at": "q = (1/11, 0, 0)", "equivalent_wavevectors": 6, "frequency_cm-1": 44, "speed_km_per_s": 6.0, "lifetime_ps": 7.0, "percent_of_heat": 5.2}, {"branch": 2, "at": "q = (1/11, 0, 0)", "equivalent_wavevectors": 6, "frequency_cm-1": 21, "speed_km_per_s": 3.1, "lifetime_ps": 20, "percent_of_heat": 3.9}, {"branch": 3, "at": "q = (0, 0, 1/3)", "equivalent_wavevectors": 2, "frequency_cm-1": 31, "speed_km_per_s": 4.5, "lifetime_ps": 24, "percent_of_heat": 3.6}, {"branch": 3, "at": "q = (0, 1/11, 1/3)", "equivalent_wavevectors": 6, "frequency_cm-1": 51, "speed_km_per_s": 5.0, "lifetime_ps": 6.5, "percent_of_heat": 2.9}, {"branch": 2, "at": "q = (1/11, 0, 1/3)", "equivalent_wavevectors": 6, "frequency_cm-1": 23, "speed_km_per_s": 2.3, "lifetime_ps": 23, "percent_of_heat": 2.1}, {"branch": 3, "at": "q = (1/11, 0, 1/3)", "equivalent_wavevectors": 6, "frequency_cm-1": 57, "speed_km_per_s": 5.5, "lifetime_ps": 3.7, "percent_of_heat": 2.0}, {"branch": 1, "at": "q = (0, 1/11, 1/3)", "equivalent_wavevectors": 6, "frequency_cm-1": 25, "speed_km_per_s": 2.6, "lifetime_ps": 15, "percent_of_heat": 1.8}, {"branch": 1, "at": "q = (1/11, 0, 0)", "equivalent_wavevectors": 6, "frequency_cm-1": 18, "speed_km_per_s": 2.7, "lifetime_ps": 11, "percent_of_heat": 1.6}], "heat_capacity_weighted_anharmonic_linewidth_percent_of_frequency": 5.7, "that_linewidth_without_four_phonon_scattering_percent": 3.2, "cubic_forces_at_classical_thermal_displacements_percent_of_harmonic": 19, "four_phonon_percent_of_heat_carrying_phonons_scattering": 28, "tunnelling_percent_of_conductivity": 20}, "structure": {"cell": {"a": 4.944, "c": 16.296}, "sites": [["Cd", "6b", 0, 0, 0], ["C", "6a", 0, 0, 0.25], ["O", "18e", 0.2601, 0, 0.25]], "relaxed_in": "r²SCAN", "starting_structure": "a measured one from the Crystallography Open Database"}, "ground_state": {"method": "r²SCAN", "program": "dft", "energy_above_hull_meV_per_atom": 0, "magnetic_order": "none"}, "notes_on_the_results": {"notes": ["The conductivity would be 46% higher without four-phonon scattering, and 1% higher in the relaxation-time approximation.", "Our own correction for the longest sound waves, which phono3py's mesh samples poorly, gives 9% of the conductivity.", "The grains' walls are taken to scatter every phonon. The conductivity in grains includes 0.44 W/(m K) of tunnelling, which was calculated again with the walls' scattering added to the modes' widths. The values by axis within one grain include tunnelling.", "Tunnelling isn't calculated again for the mean values without four-phonon scattering and with one isotope of each element, but is held at 0.44 W/(m K).", "By the fitted force constants, the lowest optical mode at Γ is 91 cm⁻¹, with 71% of its kinetic energy on O and 22% on Cd; and the lowest mode of the waves that double the cell, at q = (0, 1/2, 1), is 62 cm⁻¹, with 89% of its kinetic energy on Cd. A mode can be low because its atoms are heavy, so these shares needn't show which atom is held most loosely.", "At 600 K its phonons are strongly damped. Heat then also shifts their frequencies, which is left out, and can change the value by a third or more.", "A separate calculation of its harmonic spectrum, by frozen waves, found no imaginary mode at its own wavevectors."]}, "run_times": {"this_property": ["Drawing of randomly displaced supercells: 1 s on 4 vCPUs (AMD EPYC).", "r²SCAN single point, 99 runs: from 5 s (30 atoms, 2×2×2 k-mesh) to 52 s (50 atoms, 2×2×2 k-mesh) on 4 vCPUs, summing to 30 min.", "r²SCAN single point (50 atoms, 12 k-points): 12 s on 16 vCPUs (Intel Xeon).", "r²SCAN DFPT permittivity and Born charges with their ground state (10 atoms, 108 k-points, further k-points of its own for the field's response): 5 s on 16 vCPUs (AMD EPYC).", "phono3py and FourPhonon, phonon Boltzmann transport with three-phonon scattering and randomly sampled four-phonon processes, after a fit of force constants to given forces (10 atoms, 1,089 three-phonon q-points): 5.7 min on 16 vCPUs (Intel Xeon).", "Together these used 3.6 vCPU-hours."]}}